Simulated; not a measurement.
{"material": "amorphous Si₅₀Al₂₉Hf₂₁ oxide", "nominal_atomic_percent": {"Al": 10.16, "Hf": 7.36, "O": 64.97, "Si": 17.51}, "how_its_cells_were_made": "The learned potential PET-MAD-S 1.6 cooled 6 melts of about 98 atoms (starting temperature 3700 to 4500 K) at 81 to 99 K/ps, with its pressure corrected to DFT's, to 45% of their starting temperature, and then to 300 K in a few ps. VASP, in r²SCAN+rVV10 without spin, then relaxed each glass's atoms and volume at 0 K. Springs kept the hot anions from pairing. So fast a quench leaves more disorder than a real glass has, and the composition may really crystallise or unmix.", "cell": "Number 5 of 6. One cell's values scatter about the glass's.", "atoms_in_the_cell": {"Al": 10, "Hf": 7, "O": 63, "Si": 17}, "structure": {"method": "A learned potential's quench, last relaxed in r²SCAN+rVV10 by our DFT code.", "cubic_cell_side_angstrom": 10.678, "positions_angstrom": {"Al": [[4.62, 6.89, 5.88], [1.72, 7.29, 1.67], [7.38, 8.1, 2.37], [9.65, 0.04, 10.59], [2.16, 4.93, 6.28], [4.85, 3.91, 6.89], [3.42, 6.06, 3.42], [0.37, 5.57, 8.22], [9.28, 4.86, 6.37], [4.98, 6.17, 1.28]], "Hf": [[0.23, 8.93, 8.42], [8.77, 0.4, 3.27], [5.04, 9.8, 6.9], [5.69, 3.33, 3.52], [5.46, 0.33, 2.57], [7.43, 1.82, 6.1], [5.8, 3.04, 10.49]], "O": [[10.37, 10.01, 4.13], [5.19, 3.9, 8.61], [0.41, 4.85, 6.43], [0.43, 4.08, 1.33], [7.0, 7.2, 3.78], [7.13, 9.84, 2.72], [3.12, 3.44, 6.77], [1.76, 3.39, 3.54], [8.69, 3.45, 5.44], [1.65, 5.89, 2.95], [4.0, 9.67, 2.54], [2.3, 9.41, 4.54], [8.61, 8.67, 5.29], [4.2, 0.96, 6.79], [9.98, 2.78, 9.89], [9.57, 0.3, 1.56], [9.84, 8.96, 10.28], [8.65, 6.69, 10.42], [5.06, 1.54, 9.51], [5.71, 2.36, 1.71], [8.08, 2.45, 7.83], [1.99, 1.6, 5.41], [1.09, 4.67, 9.5], [3.74, 8.07, 6.91], [2.09, 8.48, 8.92], [2.0, 1.46, 8.11], [3.37, 5.5, 5.14], [5.49, 10.5, 0.66], [4.92, 9.99, 4.84], [5.07, 4.98, 0.01], [4.75, 9.66, 8.85], [6.39, 7.33, 0.9], [6.17, 7.87, 6.14], [9.31, 4.64, 8.16], [4.0, 6.69, 9.27], [2.14, 6.13, 7.59], [4.95, 5.65, 7.12], [1.62, 0.74, 2.99], [7.6, 3.6, 10.12], [3.46, 6.93, 1.7], [3.0, 0.16, 10.34], [10.37, 7.13, 8.15], [0.43, 9.54, 6.51], [6.57, 6.25, 9.03], [6.83, 1.47, 3.99], [7.21, 8.73, 9.28], [4.14, 7.55, 4.22], [8.21, 0.43, 9.68], [6.8, 0.05, 7.34], [5.84, 3.21, 5.66], [9.37, 2.28, 3.21], [0.48, 6.88, 0.57], [8.88, 0.56, 5.54], [0.45, 0.22, 9.62], [4.82, 5.1, 2.78], [1.24, 8.83, 2.26], [1.76, 2.37, 10.59], [9.04, 7.98, 1.93], [10.08, 4.75, 3.64], [8.24, 6.13, 5.89], [7.45, 4.17, 3.23], [9.04, 9.69, 7.61], [3.98, 1.93, 3.58]], "Si": [[5.13, 5.55, 8.94], [2.99, 7.39, 8.22], [0.64, 3.53, 10.5], [2.36, 1.89, 3.84], [7.54, 7.44, 5.29], [7.78, 10.08, 8.54], [3.81, 9.15, 4.03], [1.19, 9.9, 3.44], [1.84, 1.04, 9.68], [8.86, 3.66, 3.79], [7.21, 7.3, 10.04], [2.82, 1.77, 6.78], [9.74, 7.61, 0.54], [4.59, 0.07, 10.03], [0.78, 4.49, 2.83], [8.73, 3.36, 9.01], [9.64, 9.79, 5.89]]}}, "density": {"method": "The volume that VASP's r²SCAN+rVV10 gave after the learned potential's quench.", "known_error": "It was 4% from the measured density (root mean square) in 45 oxide glasses and dense films.", "g_per_cm3": 4.1}, "thermal_conductivity": {"method": "Calculated by the harmonic theory of Allen and Feldman, in r²SCAN+rVV10 without spin, by our plane-wave PAW DFT code. That relaxed the cell's atoms again at its volume, to 0.003 eV/Å, and found its force constants by perturbation theory, at 500 eV and Γ. They were interpolated to 4×4×4 wavevectors, with the long-ranged forces of the Born charges. A mode's diffusivity sums its couplings to the others by the heat flux, and we gave that sum's delta function a Gaussian's standard deviation of 1.5 meV, which is four spacings of the lower half of the modes. The modes have Bose–Einstein statistics, and the structure is frozen at every temperature. Anharmonicity, the long free paths of sound waves, any electrons' heat and a film's interfaces are left out.", "known_error": "It usually reads low, and it failed its check on films. For about 55 bulk oxide glasses at room temperature, it gave a median 0.8 of the measured value, and 0.65 to 1.1 for eight in ten. About a quarter of those were measured as diffusivities, which we multiplied by our own heat capacities. For 19 oxide and nitride films the median was 0.8 too, but that range was 0.5 to 1.6, and it predicted the changes between one laboratory's films no better than assuming none. In–Zn and In–Ga–Zn oxides read 0.45 to 0.75, and no oxide of Hf or Zr could be checked. Other temperatures are nearly unchecked, and the cold values can be much lower still, as Si₃N₄'s was at 100 K.", "at_300_k_w_per_m_k": 0.829, "along_x_y_and_z_at_300_k_w_per_m_k": [0.839, 0.763, 0.884], "by_temperature_w_per_m_k": {"100 K": 0.386, "150 K": 0.552, "200 K": 0.673, "250 K": 0.762, "300 K": 0.829, "400 K": 0.92, "500 K": 0.977, "600 K": 1.01}}, "dielectric_response": {"method": "Perturbation theory in r²SCAN+rVV10 by our DFT code, on a shifted 2×2×2 mesh, with the ions' part from the harmonic modes at Γ. One soft mode can dominate that part in a cell.", "known_error": "These weren't themselves checked against measurements. In 356 oxide cells both constants were a median 2% above those of a method in VASP, whose static constant erred by about 25% against measured oxides. That one was 1.6 to 1.8 times too high for five of nine films with much La or Zr, and only 0.4 to 0.6 of the four highest measured constants, those of Nb₂O₅, SrTa₂O₆, LaLuO₃ and a bismuth borate.", "electronic_dielectric_constant": 2.81, "static_dielectric_constant": 7.12, "mean_born_charges_e": {"Al": 2.85, "Hf": 4.44, "O": -1.86, "Si": 3.39}}, "run_times": ["r²SCAN+rVV10 relaxation, perturbation theory with a field and Allen–Feldman sums in our DFT code (97 atoms): 482 s on 16 vCPUs (AMD EPYC)."]}